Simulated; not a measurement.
{"formula": "ScW2Al4", "space_group": "I4/mmm", "property": "orbital make-up of the electronic states", "method": {"name": "r²SCAN, with Löwdin's projections of the states", "program": "our DFT code", "known_error": "In our tests on 61 crystals, our DFT code and VASP agreed within 0.05 eV on a centre and 1 point on a share nine times in ten, but another choice of orbitals often changes a share by 10 to 60% of itself, and typically moves a centre by 0.1 eV, or by 0.3 for an early metal's d and 0.7 for a metal's p."}, "notes": ["Our DFT code projects the states on free atoms' orbitals, made orthogonal by Löwdin's method, and our own script averages over energy, so counts and shares are approximate.", "A shell's centre is the mean energy of the middle 80% of its filled states, over all its element's atoms, and its marks are the means around their 10% and 90% points. Its count includes its share of the bonds, so a formally empty shell has one too.", "Energies are from the Fermi level, and states are counted down to −17 eV. A shell may have gaps between its marks, so its centre is a mean and needn't be a level. Weight in a distant band can pull a mark far out, and the centre too.", "Densities of states are of both spins, and are converged to about 5%, except beside narrow peaks and in dips. Those at the Fermi level are averaged over about 0.1 eV, so beside a steep edge they take in its tail.", "The rest of the states lies in shells that aren't named, such as most elements' outer s, or in no orbital, as between the atoms. Most metals' empty p shells aren't projected on, so their neighbours' counts and shares take in part of that weight.", "The d shell of Sc is wide enough to take in part of the neighbours' states, so its weight in the filled states and at the Fermi level can be too high.", "These states are calculated without spin–orbit coupling, which would split W 5d."], "values": {"filled_shells": {"Sc 3d": {"electrons_per_atom": 1.9, "centre_eV": -1.96, "lower_mark_eV": -5.6, "upper_mark_eV": -0.4}, "W 5d": {"electrons_per_atom": 5.2, "centre_eV": -2.56, "lower_mark_eV": -5.2, "upper_mark_eV": -0.6}, "Al 3p": {"electrons_per_atom": 2.3, "centre_eV": -3.61, "lower_mark_eV": -7.3, "upper_mark_eV": -1.2}}, "states_at_the_fermi_level_per_eV_per_atom": 0.41, "mean_states_per_eV_per_atom_in_ranges_from_the_fermi_level": {"−1.5 to 0 eV": 0.51, "−0.3 to 0 eV": 0.48, "0 to 0.3 eV": 0.45, "0 to 1.5 eV": 0.47}, "shares_at_the_fermi_level_percent": {"W 5d": 55, "Sc 3d": 18, "Al 3p": 16, "the rest": 10}, "states_at_the_fermi_level_per_eV_per_atom_of_its_element": {"Sc 3d": 0.53, "W 5d": 0.8, "Al 3p": 0.12}}, "structure": {"cell": {"a": 6.604, "c": 5.289}, "sites": [["Sc", "2a", 0, 0, 0], ["W", "4d", 0, 0.5, 0.25], ["Al", "8h", 0.304, 0.304, 0]], "relaxed_in": "r²SCAN", "starting_structure": "a calculated one, made by putting other elements into a structure from the Materials Project or the Crystallography Open Database and relaxing it with the learned potential PET-OMat"}, "ground_state": {"method": "r²SCAN", "program": "our DFT code", "energy_above_hull_meV_per_atom": 18, "magnetic_order": "none"}, "notes_on_the_results": {"notes": ["Within 1.5 eV of the Fermi level the density of states, per eV and atom and averaged over about 0.1 eV, is highest (0.87) at −1.15 eV. It stays above half of that from −2.83 to −0.93 eV, which reaches beyond those 1.5 eV. Within 1.5 eV of the Fermi level it is lowest (0.28) at −0.65 eV."]}, "run_times": {"this_property": ["Our DFT code, r²SCAN single point with density of states (7 atoms, 9×9×9 k-mesh, 16×16×16 k-mesh for the density of states): 8 s on 16 vCPUs (AMD EPYC)."]}}